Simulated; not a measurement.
{"material": "amorphous SiO₂/largely crystalline HfO₂ with an oxide layer of 75% Li and 25% Na", "family": "dipole layers between amorphous silica and largely crystalline hafnia", "design": {"dopant": "Li", "codopant": "Na", "share": 25}, "added_cations_1e14_per_cm2": {"Li": 5.44, "Na": 1.81}, "method": "Learned potentials made this structure. NEP89 quenched the two films, and PET-MAD relaxed them, and then, with every mass set to 25 u, melted the middle of the stack at 5000 K, held it at 3200 K for 4.5 ps, cooled it to 1400 K in 9 ps and then to 100 K, and relaxed it. r²SCAN at 500 eV (PAW, Γ point, dipole correction) then relaxed it for up to 12 steps, towards 0.12 eV/Å. Atoms tagged 0 stayed where the potentials put them, and those tagged 2 moved as one body. The undoped stacks' and crystalline oxides' values were calculated beforehand in the DFT code, with the same PAW files. A threshold shift is the vacuum step of a blank, which is the same stack with a layer of HfO₂, less this stack's.", "check_against_measurements": "This method missed its check: for six elements, differences between mean shifts were 0.32 V off, where 0.25 was allowed and predicting no change gives 0.44. That supports a large change's direction, and not its size. The other quantities are unchecked. No measured shift was compared for Li. No measured shift was compared for Na.", "limits": "There is no silicon channel, gate metal or fixed charge, and the layer was put at the interface by hand. The potentials have no explicit long-range electrostatics. PET-MAD's energies favour large dipoles more than r²SCAN's do, so it probably exaggerates differences between layers. The slab's free faces can set its gap. The melt's height is fixed by an assumed volume for each oxide, which the added thickness mostly repeats.", "note": "This is one small glass. Its step scatters from glass to glass by 0.6 to 1.2 V, depending on the layer, so only the mean of many is a prediction. A state's shares are as the DFT code divides it among the atoms, and another division would give other shares.", "zero_of_the_shifts": "The blank only adds HfO₂ to HfO₂, which should shift nothing, yet its vacuum step lies 0.26 ± 0.05 V from that of the stack with no layer, for an unknown cause. So the zero of these shifts is unsure by about that much, and those from the blank were mostly more negative than the measured ones.", "threshold_shift_of_all_cells_V": {"mean": -1.028, "standard_error": 0.078, "cells": 127, "mean_from_the_stack_with_no_layer": -0.762}, "r2SCAN": {"vacuum_step_hafnia_less_silica_eV": -1.183, "slab_gap_eV": 4.136, "highest_filled_state_shares": {"O": 0.93, "Si": 0.04, "Hf": 0.0, "Na": 0.0, "Li": 0.02}, "lowest_empty_state_shares": {"O": 0.45, "Si": 0.0, "Hf": 0.55, "Na": 0.0, "Li": 0.0}, "threshold_shift_V": -0.593, "largest_force_left_eV_per_angstrom": 0.171, "dopants": {"Li": {"effective_coordination_number": 3.34, "oxygen_bond_angstrom": 1.954, "share_of_its_oxygens_on_Si": 0.5, "share_of_its_oxygens_on_Hf": 0.7}, "Na": {"effective_coordination_number": 4.03, "oxygen_bond_angstrom": 2.411, "share_of_its_oxygens_on_Si": 0.62, "share_of_its_oxygens_on_Hf": 0.62}}, "Si_O_Si_bridges": 42, "oxygens_on_one_Si": 12, "O_O_bonds": 0}, "structure_from_the_learned_potentials": {"cell_angstrom": [10.5, 10.5, 28.0], "elements": "O O Si O Si Si Si O O O O Si O O O O O O O Si O Si O Si O Si Si O O Si O Si O O O O O Si O O Si O Si Si O O Si O O O O Si Si O O O Si O Si O O O O O O O O Si O Si Si O O O O O Hf O O Hf Hf Hf O O Hf O O O O O Hf O O Hf Hf Hf Hf O O O O O Hf O Hf O O O Hf O O O O O O O Hf Hf Hf Hf Hf O Hf Hf O O O O O O Hf O O Hf O O O Hf O O Hf O O O Na O Li Li Na Li O Li O Li Li O", "tags": "101011100100100101101010100100100100001110111010000001001110011101100010112121111111211222211212121111211221211222221111112121111111211112211111111111111111", "positions_angstrom": [[3.461, 1.31, 10.064], [4.858, 1.587, 7.701], [4.936, 6.795, 9.597], [4.294, 5.002, 6.779], [0.095, 3.165, 11.996], [2.677, 1.323, 11.489], [0.94, 10.296, 13.123], [9.667, 4.363, 6.183], [8.791, 8.791, 8.327], [1.443, 2.682, 16.209], [9.619, 6.216, 7.847], [8.195, 3.984, 6.804], [4.286, 7.28, 12.717], [8.882, 0.385, 5.232], [7.023, 5.058, 6.448], [9.782, 3.694, 10.7], [2.601, 3.229, 5.967], [3.827, 1.776, 12.524], [7.118, 3.4, 10.697], [2.325, 1.642, 6.068], [10.035, 10.317, 12.361], [7.65, 1.052, 6.078], [2.126, 10.354, 11.948], [9.894, 7.629, 8.583], [6.821, 7.775, 13.145], [5.708, 5.776, 7.036], [1.197, 8.036, 6.307], [9.816, 6.447, 12.511], [0.794, 8.129, 7.905], [0.125, 5.529, 6.753], [5.723, 7.795, 10.612], [8.999, 10.402, 8.332], [2.305, 1.253, 7.671], [1.168, 8.834, 13.751], [0.942, 1.291, 5.326], [7.701, 0.554, 7.63], [5.988, 5.991, 8.623], [3.509, 1.893, 8.578], [4.995, 9.658, 12.413], [8.466, 8.444, 11.294], [3.561, 5.936, 12.127], [0.524, 9.231, 5.455], [5.562, 8.184, 12.203], [7.242, 8.045, 14.717], [0.839, 4.322, 12.917], [8.339, 3.732, 8.401], [0.748, 5.931, 13.091], [3.242, 3.494, 8.588], [4.696, 9.592, 7.144], [5.389, 7.23, 6.374], [7.774, 2.646, 6.025], [4.857, 0.524, 6.443], [4.173, 8.086, 7.052], [8.258, 5.8, 10.442], [3.883, 7.493, 8.545], [3.593, 0.827, 5.459], [8.322, 4.172, 10.033], [1.266, 0.943, 14.247], [9.146, 6.981, 11.137], [1.544, 5.079, 7.413], [6.196, 0.616, 5.544], [7.461, 0.31, 12.082], [4.059, 5.803, 10.55], [10.335, 7.329, 10.096], [0.556, 6.672, 5.686], [9.009, 0.268, 9.937], [2.004, 6.501, 12.209], [10.387, 0.167, 5.812], [2.803, 8.039, 6.191], [2.924, 4.26, 7.182], [8.7, 10.06, 11.458], [10.269, 0.291, 7.422], [4.946, 2.665, 19.55], [8.387, 0.907, 19.96], [6.034, 4.412, 20.944], [3.453, 6.218, 16.581], [1.759, 6.159, 21.921], [4.959, 6.15, 19.292], [0.467, 7.435, 17.347], [2.018, 6.104, 17.937], [5.519, 6.152, 17.062], [10.201, 2.503, 15.106], [6.929, 1.007, 16.658], [8.377, 7.868, 20.0], [9.444, 0.91, 21.699], [9.36, 0.951, 15.831], [0.354, 4.772, 18.124], [6.032, 0.912, 20.951], [8.23, 2.66, 22.046], [3.089, 7.91, 21.882], [6.922, 6.165, 20.326], [6.598, 9.475, 15.151], [1.703, 9.444, 16.283], [1.759, 9.656, 21.925], [3.992, 7.93, 20.041], [6.923, 2.661, 20.326], [2.592, 0.855, 16.04], [8.228, 6.154, 22.041], [7.339, 5.865, 18.215], [5.776, 4.329, 16.282], [4.375, 1.012, 17.446], [9.006, 3.913, 15.896], [9.446, 4.411, 21.686], [5.11, 8.094, 17.24], [5.003, 0.64, 13.754], [3.085, 0.908, 21.872], [0.008, 2.652, 20.983], [6.702, 6.746, 15.506], [6.923, 9.662, 20.329], [8.472, 4.415, 19.978], [2.549, 6.116, 20.05], [8.228, 9.656, 22.052], [0.007, 6.158, 20.985], [0.006, 9.656, 20.994], [6.032, 7.912, 20.953], [0.719, 4.405, 22.759], [4.002, 4.388, 20.058], [4.029, 0.935, 20.064], [5.659, 9.92, 17.036], [8.778, 4.281, 17.895], [5.557, 2.432, 16.285], [6.338, 1.933, 14.428], [9.444, 7.91, 21.695], [1.261, 9.435, 18.28], [3.087, 4.412, 21.871], [8.855, 8.176, 14.987], [4.095, 10.1, 15.248], [2.474, 9.771, 20.063], [7.355, 2.81, 18.308], [9.884, 2.44, 18.15], [0.266, 8.061, 15.431], [4.926, 9.69, 19.443], [0.719, 0.91, 22.768], [8.608, 0.878, 17.813], [9.862, 9.806, 18.051], [1.373, 2.283, 11.457], [2.734, 7.983, 18.418], [1.758, 2.657, 21.919], [0.718, 7.905, 22.766], [7.261, 9.682, 18.312], [1.336, 2.931, 18.255], [3.902, 4.615, 12.866], [1.846, 0.873, 18.006], [2.468, 2.564, 20.043], [7.269, 4.676, 14.508], [3.905, 2.142, 15.124], [8.76, 8.252, 18.237], [3.451, 8.157, 16.265], [5.016, 3.563, 11.211], [2.697, 8.452, 12.583], [0.813, 6.319, 14.652], [3.241, 3.277, 13.805], [9.683, 2.497, 13.144], [7.75, 0.604, 14.833], [7.378, 1.629, 10.82], [2.96, 4.249, 18.262]]}, "structure_after_r2SCAN": {"cell_angstrom": [10.5, 10.5, 28.0], "elements": "O O Si O Si Si Si O O O O Si O O O O O O O Si O Si O Si O Si Si O O Si O Si O O O O O Si O O Si O Si Si O O Si O O O O Si Si O O O Si O Si O O O O O O O O Si O Si Si O O O O O Hf O O Hf Hf Hf O O Hf O O O O O Hf O O Hf Hf Hf Hf O O O O O Hf O Hf O O O Hf O O O O O O O Hf Hf Hf Hf Hf O Hf Hf O O O O O O Hf O O Hf O O O Hf O O Hf O O O Na O Li Li Na Li O Li O Li Li O", "tags": "101011100100100101101010100100100100001110111010000001001110011101100010112121111111211222211212121111211221211222221111112121111111211112211111111111111111", "positions_angstrom": [[3.484, 1.271, 10.042], [4.858, 1.587, 7.701], [4.943, 6.804, 9.578], [4.294, 5.002, 6.779], [0.066, 3.081, 11.836], [2.627, 1.312, 11.419], [0.948, 10.15, 13.001], [9.667, 4.363, 6.183], [8.791, 8.791, 8.327], [1.125, 2.477, 16.056], [9.619, 6.216, 7.847], [8.195, 3.984, 6.804], [4.117, 7.47, 12.541], [8.882, 0.385, 5.232], [7.023, 5.058, 6.448], [9.831, 3.761, 10.58], [2.601, 3.229, 5.967], [3.652, 1.969, 12.466], [7.195, 3.444, 10.848], [2.325, 1.642, 6.068], [10.184, 10.234, 12.072], [7.65, 1.052, 6.078], [2.251, 10.311, 11.965], [9.894, 7.629, 8.583], [6.68, 7.654, 12.964], [5.708, 5.776, 7.036], [1.197, 8.036, 6.307], [9.835, 6.31, 12.414], [0.794, 8.129, 7.905], [0.125, 5.529, 6.753], [5.681, 7.895, 10.509], [8.999, 10.402, 8.332], [2.305, 1.253, 7.671], [1.071, 8.651, 13.559], [0.942, 1.291, 5.326], [7.701, 0.554, 7.63], [5.988, 5.991, 8.623], [3.509, 1.893, 8.578], [5.105, 9.814, 12.304], [8.459, 8.403, 11.275], [3.646, 5.954, 12.128], [0.524, 9.231, 5.455], [5.482, 8.289, 12.083], [7.065, 7.821, 14.546], [0.833, 4.126, 12.86], [8.339, 3.732, 8.401], [0.734, 5.744, 13.009], [3.242, 3.494, 8.588], [4.696, 9.592, 7.144], [5.389, 7.23, 6.374], [7.774, 2.646, 6.025], [4.857, 0.524, 6.443], [4.173, 8.086, 7.052], [8.241, 5.818, 10.358], [3.883, 7.493, 8.545], [3.593, 0.827, 5.459], [8.322, 4.181, 10.014], [1.105, 0.785, 14.142], [9.142, 6.95, 11.096], [1.544, 5.079, 7.413], [6.196, 0.616, 5.544], [7.65, 0.234, 12.281], [4.136, 5.775, 10.552], [10.357, 7.334, 10.09], [0.556, 6.672, 5.686], [8.98, 0.252, 9.916], [2.02, 6.275, 12.148], [10.387, 0.167, 5.812], [2.803, 8.039, 6.191], [2.924, 4.26, 7.182], [8.731, 10.019, 11.396], [10.269, 0.291, 7.422], [4.703, 2.409, 19.2], [8.139, 0.653, 19.62], [5.781, 4.138, 20.628], [3.204, 5.928, 16.303], [1.506, 5.884, 21.605], [4.704, 5.86, 18.991], [0.204, 7.183, 17.104], [1.745, 5.81, 17.627], [5.274, 5.924, 16.783], [9.941, 2.305, 14.894], [6.586, 0.746, 16.527], [8.15, 7.599, 19.689], [9.191, 0.636, 21.383], [9.03, 0.736, 15.481], [0.03, 4.529, 17.879], [5.779, 0.638, 20.636], [7.977, 2.386, 21.73], [2.836, 7.636, 21.567], [6.669, 5.89, 20.01], [6.421, 9.21, 15.051], [1.503, 9.221, 16.102], [1.506, 9.382, 21.609], [3.738, 7.65, 19.727], [6.67, 2.387, 20.011], [2.324, 0.681, 15.948], [7.975, 5.88, 21.726], [7.102, 5.672, 17.932], [5.509, 4.115, 16.033], [4.004, 0.714, 17.396], [8.723, 3.723, 15.579], [9.193, 4.136, 21.37], [4.802, 7.831, 17.02], [4.682, 0.69, 13.679], [2.832, 0.634, 21.556], [-0.245, 2.378, 20.667], [6.478, 6.506, 15.266], [6.67, 9.388, 20.014], [8.215, 4.121, 19.665], [2.292, 5.829, 19.743], [7.975, 9.382, 21.736], [-0.246, 5.884, 20.67], [-0.247, 9.382, 20.678], [5.779, 7.638, 20.637], [0.466, 4.131, 22.443], [3.736, 4.113, 19.75], [3.786, 0.664, 19.715], [5.34, 9.65, 16.8], [8.475, 4.066, 17.562], [5.315, 2.252, 16.354], [6.104, 1.817, 14.339], [9.192, 7.636, 21.379], [0.956, 9.134, 18.062], [2.834, 4.138, 21.555], [8.678, 7.926, 14.778], [3.889, 9.991, 15.11], [2.238, 9.481, 19.765], [6.966, 2.676, 17.974], [9.503, 2.196, 17.815], [0.08, 7.888, 15.229], [4.684, 9.402, 19.168], [0.466, 0.636, 22.452], [8.353, 0.536, 17.463], [9.575, 9.482, 17.627], [1.257, 2.14, 11.244], [2.451, 7.688, 18.127], [1.505, 2.383, 21.603], [0.465, 7.63, 22.45], [7.01, 9.356, 18.026], [0.955, 2.681, 18.082], [4.176, 4.748, 12.959], [1.418, 0.624, 17.832], [2.231, 2.301, 19.76], [6.714, 4.374, 14.115], [3.657, 2.039, 15.141], [8.437, 7.913, 17.884], [3.138, 7.862, 16.105], [5.008, 3.563, 11.084], [2.403, 8.248, 12.241], [0.761, 6.142, 14.564], [3.312, 3.472, 13.948], [9.533, 2.401, 12.876], [7.54, 0.29, 14.29], [7.76, 2.013, 11.88], [2.641, 3.95, 17.982]]}, "run_times": ["melt and quench of 2 cells with the learned potential PET-MAD, 64 runs (156 atoms): 2,222 to 4,991 s each on 4 vCPUs (AMD EPYC, Intel Xeon).", "r²SCAN relaxation, 127 runs (156 atoms): 95 to 758 s each on 16 vCPUs (AMD EPYC, Intel Xeon).", "HSE06 single point, 4 runs (156 atoms): 324 to 595 s each on 16 vCPUs (AMD EPYC, Intel Xeon)."]}